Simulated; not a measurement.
{"formula": "NaYCd2O4", "space_group": "I4/mmm", "property": "relaxed structure and formation energy", "method": {"name": "r²SCAN", "program": "dft", "known_error": "On oxides and halides in our tests, it missed measured formation enthalpies by 0.07 eV per atom and volumes by 1% on average. Its competing phases and elements may have used any of our builds. Put on one zero, their energies agreed within 0.13 meV per atom in nine of ten, but about one magnetic run in fifty ended in another state."}, "notes": ["A learned potential took the relaxation's first steps, and DFT finished it. No distortion of lower symmetry was looked for, except any that an order of spins or orbitals brings, so the crystal may be unstable against one.", "The hull is built from a list of measured and predicted phases of these elements, in the same method. Most of those were relaxed by a learned potential and then loosely by DFT, which in a few left the potential's cell as it was.", "In our tests the cohesive energies of 22 transition metals missed by 0.4 eV per atom on average, and a compound carries its elements' errors in proportion.", "A label such as O1 counts that element's sites, in the structure's order.", "The formation energy is relative to bcc Na, hcp Y (ferromagnetic in r²SCAN, unlike the real metal; the moments lower that metal by about 40 meV per Y atom), hcp Cd and O₂ molecules.", "Our list of phases has no other structure of this formula, so none was compared.", "The gap of an oxide of Zn, Cd, In or tetravalent Sn in r²SCAN is often half the real one."], "values": {"formation_energy_eV_per_atom": -2.137, "energy_above_hull_meV_per_atom": 18, "cohesive_energy_eV_per_atom": 4.47, "band_gap_eV": 1.16, "gap_is_direct": false, "least_direct_gap_eV": 1.92, "density_g_per_cm3": 6.37, "volume_Å3_per_atom": 13.06, "magnetic_order": "none", "dimensions_of_bonding": 3, "is_polar": false, "nearest_neighbours_Å": {"Y–O": 2.27, "Na–O": 2.33, "Cd–O": 2.34}, "neighbours": {"Na": "6 O (4 at 2.33 and 2 at 2.54 Å) [NaO₆ octahedron]", "Y": "6 O (2 at 2.27 and 4 at 2.33 Å) [YO₆ octahedron]", "Cd": "6 O (4 at 2.34 and 2 at 2.40 Å) [CdO₆ octahedron, angles 87 to 93°]", "O1": "2 Na at 2.33 Å, 2 Y at 2.33 Å and 2 Cd at 2.40 Å", "O2": "1 Y at 2.27 Å, 4 Cd at 2.34 Å and 1 Na at 2.54 Å"}, "shortest_distances_of_other_pairs_Å": {"Na–Y": 3.3, "Cd–Cd": 3.3, "Na–Cd": 3.35, "Y–Cd": 3.35}, "lowest_mixture_of_other_formulas": [{"formula": "CdO", "space_group": "Fm-3m", "share_of_atoms": 0.5, "formation_energy_eV_per_atom": -1.257, "structure_is_from": "the Materials Project"}, {"formula": "NaYO2", "space_group": "C2/c", "share_of_atoms": 0.5, "formation_energy_eV_per_atom": -3.053, "structure_is_from": "the Materials Project"}], "energy_above_that_mixture_meV_per_atom": 18}, "structure": {"cell": {"a": 4.662, "c": 9.61}, "sites": [["Na", "2a", 0, 0, 0], ["Y", "2b", 0, 0, 0.5], ["Cd", "4d", 0, 0.5, 0.25], ["O", "4c", 0, 0.5, 0], ["O", "4e", 0, 0, 0.2639]], "relaxed_in": "r²SCAN", "before_relaxation": {"source": "a calculated one from the Alexandria database", "space_group": "I4/mmm", "cell": {"a": 4.723, "c": 9.783}, "sites": [["Na", "2a", 0, 0, 0], ["Y", "2b", 0, 0, 0.5], ["Cd", "4d", 0, 0.5, 0.25], ["O", "4c", 0, 0.5, 0], ["O", "4e", 0, 0, 0.2659]]}}, "notes_on_the_results": {"notes": ["Through its 6 O, Na shares edges with 4 Y and 8 Cd, and corners with 4 Na (Na–O–Na 180°) and 2 Y. Through its 6 O, Y shares edges with 4 Na and 8 Cd, and corners with 2 Na and 4 Y (Y–O–Y 180°). Through its 6 O, Cd shares edges with 4 Na, 4 Y and 4 Cd, and corners with 6 Cd (Cd–O–Cd 173 to 180°).", "No moments survive from a start with parallel spins.", "The band gap is indirect, from the zone-boundary point k = (0.5, 0.5, 0) to Γ. The least direct gap lies at Γ. Here k is in the reciprocal axes of the conventional cell."]}, "run_times": {"relaxation_and_ground_state": ["The learned potential PET-MAD, first guess at the structure, which DFT may not use (8 atoms): 12 s on 4 vCPUs (Intel Xeon).", "r²SCAN single point, 2 runs (8 atoms): 9 s (400 k-points) and 15 s (5×5×5 k-mesh, spin-polarised) on 4 vCPUs (Intel Xeon).", "r²SCAN relaxation (8 atoms, 5×5×5 k-mesh, 5 steps): 7 s on 4 vCPUs (Intel Xeon).", "r²SCAN single point with band energies, 2 runs (8 atoms, 5×5×5 k-mesh): 11 s (bands at 17 k-points) and 13 s (bands at 70 k-points) on 4 vCPUs (Intel Xeon).", "Together these used 4.5 vCPU-minutes."]}}